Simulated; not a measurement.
{"material": "AlN with Mg on 25% of the cation sites and Hf on 25% of the cation sites, with the dopants in quasi-random arrangement 4, stress-free", "series": ["AlN with 12 Mg on cation sites and 12 Hf on cation sites, in a cell of 48 formula units, stress-free: the dopants' arrangement changes", "AlN with n Mg on cation sites and n Hf on cation sites, in a cell of 48 formula units, with the dopants in quasi-random arrangement 4, stress-free: the number n changes"], "method": "Plane-wave PAW DFT in our DFT code, with static nuclei, in a neutral periodic cell of 48 formula units, Al24Mg12Hf12N48. Structures were searched with the learned potential PET-MAD, which also proposed the steps, and relaxed on r²SCAN+rVV10's forces at the k-point (¼, ¼, ¼). Values in r²SCAN, PBEsol and LDA are each relaxed again in that functional, on its own lattice, and HSE06's are single points on the r²SCAN+rVV10 structures. Energies, gaps and charges are taken on four k-points that include Γ, after a search for lower electronic states, which also tries spin in the main method, and in the others if the gap is narrow. A gap is between the last filled and the first empty level there, a defect's included. The smooth cutoff is centred at 570 eV, or 510 eV in HSE06. The cell's size and c/a are free, and it keeps its hexagonal or cubic shape. The cations are in one fixed quasi-random arrangement. Coordinations are Hoppe's effective ones, with their weighted bond lengths. The layered structure is the wurtzite's own cell, relaxed with each column's mean buckling held at zero, so it needn't be a minimum. Rock salt and zinc blende have a quasi-random arrangement of their own. Two cells' levels are lined up by the mean electrostatic potential at their N atoms. There is no vibrational, surface or interface energy.", "known_errors": ["The checks against measurements give mean differences, for r²SCAN+rVV10 unless another method is named. Our marks were set beforehand. A value's is in brackets, and changes between compositions or stresses have to be within 50% of their size, with 80% going the right way.", "The lattice constant a, against AlScN and GaScN films: 0.8% off on 13 values (mark 1%); the changes are 31% off; 9 of 9 go the right way. This met our marks.", "The ratio c/a, against AlScN, AlBN, GaScN and ZnMgO films: 0.9% off on 20 values (mark 1.5%); the changes are 33% off; 12 of 12 go the right way. This met our marks.", "The HSE06 gap, against AlScN, AlBN, AlYN and ZnMgO films: 12% off on 13 values (mark 10%); the changes are 39% off; 7 of 8 go the right way. This missed our marks.", "The dopant's share past which rock salt is lower than wurtzite, against where it first appears in films: 33% off on 4 values (mark 25%). This missed our marks. It's 49% against 35 to 40% in AlScN, 37% against 58% in ZnMgO, and 19% against 30% in AlCrN.", "Other dopants weren't checked, nor the effects of vacancies or strain.", "VASP's r²SCAN+rVV10 differs by 1% on 7 energies (of 339 meV per formula unit on average).", "In undoped crystals, on 33 energies (of 350 meV per formula unit on average), the differences from the RPA are 3% for r²SCAN+rVV10, 5% for r²SCAN, 9% for PBEsol, 6% for LDA and 4% for HSE06.", "A doped cell's stress-free phases are searched twice, the second time harder. So a lower form may remain.", "Another quasi-random arrangement of the dopants changed 36 energies between phases by 5% on average, and 27 meV per formula unit at most."], "energy_over_the_wurtzite_phase_meV_per_formula_unit": {"layered hexagonal (held flat)": {"r²SCAN+rVV10": 34.7, "r²SCAN": 45.0, "PBEsol": 10.9, "LDA": 2.7, "HSE06": 35.8, "methods_agree_on_the_sign": "yes"}, "rock salt": {"r²SCAN+rVV10": 25.9, "r²SCAN": 72.0, "PBEsol": -30.1, "LDA": -50.1, "HSE06": 39.4, "methods_agree_on_the_sign": "no"}, "zinc blende": {"r²SCAN+rVV10": 122.8, "r²SCAN": 120.9, "PBEsol": 114.8, "LDA": 119.1, "HSE06": 129.2, "methods_agree_on_the_sign": "yes"}}, "lowest_of_these": {"r²SCAN+rVV10": "wurtzite", "r²SCAN": "wurtzite", "PBEsol": "rock salt", "LDA": "rock salt", "HSE06": "wurtzite"}, "changes": {"from": "AlN with Mg on 25% of the cation sites and Hf on 25% of the cation sites, stress-free", "the wurtzite phase's own energy, in meV per formula unit": {"r²SCAN+rVV10": -1.0, "r²SCAN": -1.2, "PBEsol": -1.3, "LDA": -0.9, "HSE06": 0.0, "methods_agree_on_the_sign": "too close to tell"}, "the layered hexagonal (held flat) phase's energy over the wurtzite phase's, in meV per formula unit": {"r²SCAN+rVV10": 5.5, "r²SCAN": 5.9, "PBEsol": 5.5, "LDA": 5.2, "HSE06": 4.9, "methods_agree_on_the_sign": "yes"}, "the rock salt phase's energy over the wurtzite phase's, in meV per formula unit": {"r²SCAN+rVV10": 13.8, "r²SCAN": 14.0, "PBEsol": 13.2, "LDA": 12.7, "HSE06": 13.7, "methods_agree_on_the_sign": "yes"}, "the zinc blende phase's energy over the wurtzite phase's, in meV per formula unit": {"r²SCAN+rVV10": 29.3, "r²SCAN": 29.4, "PBEsol": 27.2, "LDA": 27.4, "HSE06": 29.6, "methods_agree_on_the_sign": "yes"}, "the wurtzite phase's gap, in eV": {"r²SCAN+rVV10": -0.17, "r²SCAN": -0.14, "PBEsol": -0.18, "LDA": -0.19, "HSE06": -0.12, "methods_agree_on_the_sign": "yes"}, "the wurtzite phase's last filled and first empty levels, in eV": {"HSE06": [-0.17, -0.3]}}, "phases": {"wurtzite": {"search": "PET-MAD relaxed 51 starts, of which 51 kept this phase, and r²SCAN+rVV10 refined 2.", "r²SCAN+rVV10": {"a_A": 3.309, "c_A": 5.03, "c_over_a": 1.52, "mean_u": 0.3964, "least_and_most_buckling_of_a_column_A": [0.39, 0.66], "volume_per_cation_site_A3": 23.85, "by_element": {"Al": {"coordination": 3.9, "bond_A": 1.906, "bader_charge_e": 2.49}, "Hf": {"coordination": 4.0, "bond_A": 2.047, "bader_charge_e": 2.31}, "Mg": {"coordination": 3.9, "bond_A": 2.075, "bader_charge_e": 1.7}, "N": {"coordination": 3.8, "bond_A": 1.97, "bader_charge_e": -2.25}}}, "r²SCAN": {"a_A": 3.311, "c_A": 5.053}, "PBEsol": {"a_A": 3.319, "c_A": 5.015}, "LDA": {"a_A": 3.295, "c_A": 4.956}, "gap_eV": {"r²SCAN+rVV10": 2.17, "r²SCAN": 2.22, "PBEsol": 1.76, "LDA": 1.69, "HSE06": 2.96}}, "layered hexagonal (held flat)": {"r²SCAN+rVV10": {"a_A": 3.48, "c_A": 4.326, "c_over_a": 1.243, "mean_u": 0.5, "least_and_most_buckling_of_a_column_A": [0.0, 0.0], "volume_per_cation_site_A3": 22.68, "by_element": {"Al": {"coordination": 4.4, "bond_A": 1.973, "bader_charge_e": 2.51}, "Hf": {"coordination": 4.8, "bond_A": 2.092, "bader_charge_e": 2.34}, "Mg": {"coordination": 4.8, "bond_A": 2.122, "bader_charge_e": 1.71}, "N": {"coordination": 4.5, "bond_A": 2.035, "bader_charge_e": -2.27}}}, "r²SCAN": {"a_A": 3.486, "c_A": 4.333}, "PBEsol": {"a_A": 3.488, "c_A": 4.32}, "LDA": {"a_A": 3.46, "c_A": 4.281}, "gap_eV": {"r²SCAN+rVV10": 1.1, "r²SCAN": 1.14, "PBEsol": 0.8, "LDA": 0.71, "HSE06": 1.8}, "last_filled_and_first_empty_levels'_shifts_from_the_wurtzite_phase_eV": {"HSE06": [0.55, -0.61]}}, "rock salt": {"search": "PET-MAD relaxed 51 starts, of which 51 kept this phase, and r²SCAN+rVV10 refined 2.", "r²SCAN+rVV10": {"a_A": 4.272, "volume_per_cation_site_A3": 19.49, "by_element": {"Hf": {"coordination": 5.8, "bond_A": 2.156, "bader_charge_e": 2.38}, "Al": {"coordination": 5.6, "bond_A": 2.072, "bader_charge_e": 2.52}, "Mg": {"coordination": 5.8, "bond_A": 2.176, "bader_charge_e": 1.71}, "N": {"coordination": 5.7, "bond_A": 2.118, "bader_charge_e": -2.28}}}, "r²SCAN": {"a_A": 4.279}, "PBEsol": {"a_A": 4.275}, "LDA": {"a_A": 4.238}, "gap_eV": {"r²SCAN+rVV10": 1.56, "r²SCAN": 1.61, "PBEsol": 1.1, "LDA": 1.03, "HSE06": 2.23}, "last_filled_and_first_empty_levels'_shifts_from_the_wurtzite_phase_eV": {"HSE06": [0.14, -0.58]}}, "zinc blende": {"search": "PET-MAD relaxed 51 starts, of which 51 kept this phase, and r²SCAN+rVV10 refined 2.", "r²SCAN+rVV10": {"a_A": 4.59, "volume_per_cation_site_A3": 24.17, "by_element": {"Hf": {"coordination": 3.9, "bond_A": 2.039, "bader_charge_e": 2.27}, "Al": {"coordination": 3.9, "bond_A": 1.909, "bader_charge_e": 2.48}, "Mg": {"coordination": 3.9, "bond_A": 2.079, "bader_charge_e": 1.69}, "N": {"coordination": 3.8, "bond_A": 1.971, "bader_charge_e": -2.23}}}, "r²SCAN": {"a_A": 4.598}, "PBEsol": {"a_A": 4.596}, "LDA": {"a_A": 4.557}, "gap_eV": {"r²SCAN+rVV10": 1.53, "r²SCAN": 1.57, "PBEsol": 1.21, "LDA": 1.18, "HSE06": 2.16}, "last_filled_and_first_empty_levels'_shifts_from_the_wurtzite_phase_eV": {"HSE06": [0.2, -0.6]}}}, "r²SCAN+rVV10_structure_of_the_wurtzite_phase": {"cell_A": [[9.927, 0.0, 0.0], [0.0, 11.462, 0.0], [0.0, 0.0, 10.06]], "fractional_positions": {"Al": "0.0001 0.9947 0.9991; 0.0050 0.1623 0.2598; 0.1669 0.4266 0.2718; 0.9979 0.9983 0.5042; 0.0046 0.1574 0.7457; 0.1601 0.7523 0.0047; 0.0043 0.6698 0.2545; 0.1659 0.9143 0.2498; 0.0000 0.6784 0.7528; 0.1535 0.9094 0.7536; 0.4887 0.2531 0.5049; 0.3262 0.1603 0.7522; 0.5046 0.7465 0.0041; 0.3340 0.6692 0.2540; 0.3361 0.5071 0.4986; 0.5046 0.7392 0.5045; 0.5031 0.9020 0.7581; 0.6682 0.9902 0.0009; 0.8427 0.2502 0.5106; 0.8369 0.4323 0.7575; 0.8357 0.7479 0.9952; 0.8353 0.7436 0.5062; 0.6724 0.6764 0.7517; 0.8405 0.9088 0.7598", "Hf": "0.1641 0.2539 0.0008; 0.1602 0.4187 0.7197; 0.3316 0.9920 0.9947; 0.3269 0.9937 0.5051; 0.5049 0.4256 0.7291; 0.3328 0.5124 0.9986; 0.8333 0.2444 0.9849; 0.6657 0.1669 0.2605; 0.8430 0.4167 0.2471; 0.6659 0.9818 0.4997; 0.6649 0.1607 0.7373; 0.8443 0.9097 0.2395", "Mg": "0.1642 0.2462 0.4907; 0.0013 0.5146 0.9975; 0.9937 0.5097 0.4942; 0.1604 0.7466 0.4946; 0.4997 0.2558 0.0021; 0.3311 0.1664 0.2538; 0.4984 0.4217 0.2650; 0.4903 0.9015 0.2428; 0.3273 0.6848 0.7439; 0.6686 0.5108 0.0005; 0.6657 0.6678 0.2514; 0.6745 0.5075 0.4920", "N": "0.0130 0.0066 0.1870; 0.1512 0.2611 0.2071; 0.9825 0.1549 0.4460; 0.1762 0.4238 0.4641; 0.9938 0.9983 0.6959; 0.1639 0.2345 0.7061; 0.0035 0.1515 0.9361; 0.1682 0.4192 0.9310; 0.0154 0.5100 0.2074; 0.1651 0.7541 0.1983; 0.9843 0.6757 0.4359; 0.1520 0.9275 0.4365; 0.9898 0.5144 0.7059; 0.1503 0.7609 0.6959; 0.0005 0.6841 0.9404; 0.1519 0.9134 0.9425; 0.3199 0.9938 0.1926; 0.5056 0.2480 0.2045; 0.3441 0.1615 0.4582; 0.4926 0.4125 0.4816; 0.3323 0.9925 0.7171; 0.4862 0.2402 0.6989; 0.3302 0.1647 0.9422; 0.4969 0.4237 0.9346; 0.3194 0.5046 0.2024; 0.4886 0.7369 0.1850; 0.3467 0.6633 0.4434; 0.4939 0.9035 0.4493; 0.3308 0.5116 0.6936; 0.5122 0.7537 0.6929; 0.3292 0.6862 0.9509; 0.5130 0.9105 0.9458; 0.6668 0.9965 0.1945; 0.8451 0.2362 0.1883; 0.6646 0.1657 0.4762; 0.8360 0.3976 0.4466; 0.6694 0.9832 0.7029; 0.8446 0.2537 0.7064; 0.6634 0.1488 0.9401; 0.8383 0.4127 0.9445; 0.6743 0.4956 0.2060; 0.8489 0.7457 0.1810; 0.6712 0.6850 0.4551; 0.8447 0.9111 0.4449; 0.6820 0.5125 0.7069; 0.8361 0.7558 0.6981; 0.6701 0.6844 0.9401; 0.8352 0.9193 0.9525"}}, "run_times": ["one phase's search with PET-MAD, and its r²SCAN+rVV10 relaxations in our DFT code, 6 runs (96 atoms): 123 to 229 s each on 8 vCPUs (AMD EPYC, AMD EPYC 9755, Intel Xeon).", "one route's r²SCAN+rVV10 relaxations and elastic bands in our DFT code, with starts and steps from PET-MAD (96 atoms): 768 s on 8 vCPUs (AMD EPYC 9755).", "r²SCAN+rVV10 single points in our DFT code, with a search for lower electronic states and Bader charges (96 atoms): 1,087 s on 8 vCPUs (AMD EPYC 9755).", "the phases, bands and saddle relaxed again in r²SCAN, in our DFT code, with steps from PET-MAD (96 atoms): 562 s on 8 vCPUs (AMD EPYC 9755).", "r²SCAN single points in our DFT code, with a search for lower electronic states (96 atoms): 391 s on 8 vCPUs (AMD EPYC 9755).", "the phases, bands and saddle relaxed again in PBEsol, in our DFT code, with steps from PET-MAD (96 atoms): 506 s on 8 vCPUs (AMD EPYC 9755).", "PBEsol single points in our DFT code, with a search for lower electronic states (96 atoms): 119 s on 8 vCPUs (AMD EPYC 9755).", "the phases, bands and saddle relaxed again in LDA, in our DFT code, with steps from PET-MAD (96 atoms): 582 s on 8 vCPUs (AMD EPYC 9755).", "LDA single points in our DFT code, with a search for lower electronic states (96 atoms): 111 s on 8 vCPUs (AMD EPYC 9755).", "HSE06 single points in our DFT code, with a search for lower electronic states (96 atoms): 124 s on one H100."]}